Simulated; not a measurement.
{"formula": "CdS2O6F2", "space_group": "P-3", "property": "band gap", "method": {"name": "HSE06, without phonons or spin–orbit coupling, but for the values that name the coupling", "program": "dft"}, "notes": ["HSE06's band edges were sought on its k-mesh, at points where the ground state's bands lie at or near their edges, and where its own levels pointed to a narrower gap. So a place that symmetry doesn't fix is usually taken from those bands, and is only rough.", "Coordinates of k are in the reciprocal axes of the conventional cell."], "structure": {"cell": {"a": 5.129, "c": 6.888}, "sites": [["Cd", "1a", 0, 0, 0], ["S", "2d", "1/3", "2/3", 0.2423], ["O", "6g", 0.0651, 0.3865, 0.1927], ["F", "2d", "1/3", "2/3", 0.4685]], "relaxed_in": "r²SCAN+rVV10", "starting_structure": "a calculated one from the Alexandria database"}, "values": {"band_gap_eV": 6.56, "gap_type": "indirect", "valence_top_at": "L", "conduction_bottom_at": "Γ", "least_direct_gap_eV": 7.37, "least_direct_gap_at": "near k = (0.07, 0, 0)", "band_gap_with_spin_orbit_eV": 6.56}, "ground_state": {"method": "r²SCAN+rVV10", "program": "dft", "energy_above_hull_meV_per_atom": 0, "band_gap_eV": 5.24, "magnetic_order": "none"}, "notes_on_the_results": {"notes": ["Spin–orbit coupling doesn't change the gap in r²SCAN on this structure, and so is taken not to change HSE06's."], "on_the_method": {"known_error": "In our tests on 19 crystals other than halides to which it gave over 6 eV, HSE06 missed the measured gap, mostly an edge of absorption, by 0.65 eV on average, and was usually too narrow."}}, "run_times": {"this_property": ["HSE06 single point with band energies (11 atoms, 36 k-points, bands at 2 k-points): 9 s on 16 vCPUs (AMD EPYC 9R45).", "r²SCAN single point (11 atoms, 72 k-points): 8 s on 4 vCPUs (Intel Xeon Platinum 8488C).", "r²SCAN single point (11 atoms, 288 k-points): 6 s on 16 vCPUs (AMD EPYC).", "r²SCAN single point with band energies, 2 runs (11 atoms, 72 k-points): 8 s (bands at 68 k-points) and 10 s (bands at 36 k-points) on 4 vCPUs (Intel Xeon).", "r²SCAN+SOC single point with band energies (11 atoms, 72 k-points, with a search for the band edges over many further k-points): 6 s on 16 vCPUs (AMD EPYC).", "Together these used 7.3 vCPU-minutes.", "Of these, the runs added for a study of the band edges with spin–orbit coupling (methods run: r²SCAN, r²SCAN+SOC) used 4.9 vCPU-minutes.", "A calculation may also rest on runs that weren't added for it."]}}